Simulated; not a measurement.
{"formula": "TaON", "space_group": "C2/m", "property": "point defect", "of": {"defect": "N on O's site", "site": ["O", "4i", 0.3649, 0, 0.7892]}, "method": {"name": "HSE06 supercell at one k-point, with the atoms held where r²SCAN left them after a search in PBEsol, and corrected for its size", "program": "VASP 6.6.1, with our DFT code for the band gap and the permittivities, and pydefect 0.10.1 for the correction", "known_error": "This sort of defect wasn't checked systematically, but donors' levels deeper than 0.1 eV were 0.3 eV from measured ones on average, and anion vacancies' 0.5 eV."}, "notes": ["Only the nearest neighbours are listed, so longer bonds may be left out.", "In such a compound of Ta, HSE06's gap may be too wide as well as too narrow, and the levels' depths err with it.", "The remaining notes are on the crystal's structure and ground state.", "A real form can lie above another if it is made at high pressure or temperature. DFT can also misrank two forms, as r²SCAN puts rutile above anatase, and hcp Co above bcc.", "The gap in r²SCAN is typically 20 to 30% too narrow, by our tests."], "caution": "Some of these results are doubtful; see the notes after them.", "values": {"host_band_gap_eV": 3.38, "stable_charges": null, "transition_levels": [{"charges": "+3/+2", "above_valence_band_eV": 0.49, "below_conduction_band_eV": 2.88}, {"charges": "+2/-1", "above_valence_band_eV": null, "below_conduction_band_eV": null}]}, "structure": {"cell": {"a": 13.063, "b": 3.857, "c": 6.722, "beta": 107.68}, "sites": [["Ta", "4i", 0.1023, 0, 0.2078], ["Ta", "4i", 0.1885, 0, 0.8049], ["O", "4i", 0.1403, 0, 0.5065], ["O", "4i", 0.3649, 0, 0.7892], ["N", "4i", 0.0543, 0, 0.863], ["N", "4i", 0.2586, 0, 0.1476]], "relaxed_in": "r²SCAN", "starting_structure": "a measured one from the Crystallography Open Database"}, "ground_state": {"method": "r²SCAN", "program": "our DFT code", "energy_above_hull_meV_per_atom": 42, "magnetic_order": "none"}, "notes_on_the_results": {"notes": ["Charges from +3 to −1 were calculated, in a supercell of 72 atoms whose images lie 9.7 Å apart. There, at one mean-value k-point, away from Γ, VASP relaxed 16 defect structures with PBEsol, and then, with r²SCAN, the best at each charge that the defect held. A relaxation stops, often at its first step in the second functional, once it is predicted to gain under 4 meV more in the first or 8 meV in the second, and that gain is counted. One that runs out of steps may have up to 50 meV left. The size correction (after Kumagai and Oba) uses a static permittivity of 31 to 41 by axis. Of two sites it is on the one that is lowest at a charge of −1, by 0.45 eV in PBEsol. Its other charges were started only there, and on another site its levels may differ.", "VASP then ran HSE06 on five of the defect's structures and on the perfect cell, with the atoms held. Those are the states that were stable in r²SCAN or might become so, and the hybrid hasn't tested any other charge. The valence-band top is the perfect cell's highest level, moved by r²SCAN's step from its k-point to the true top, and the gap of 3.4 eV is HSE06's by our DFT code. These values leave out spin–orbit coupling, which hardly changes the ground state's gap.", "The study in r²SCAN has these doubts. The closed shell at a charge of +1 came out unstable beside a stable open one, from whose structure it wasn't started. So a lower form or spin of it may have been missed, and its energy and levels aren't settled. The hybrid ran only on its structures, so a level beside a charge of +1 isn't settled here either.", "As the Fermi level rises through the gap, the defect's charge seems to go from +3 to +2, then −1. (+3/+2) lies 0.49 eV above the valence-band top and 2.88 eV below the conduction-band bottom. (+2/−1) isn't settled, and came out 0.81 eV above the valence-band top and 2.56 eV below the conduction-band bottom. It takes more than one electron at once (negative U), and there the charge +1 lies 0.53 eV higher and 0 lies 0.05 eV higher.", "Counting from the valence-band top, the study from r²SCAN's energies, in the same gap, has (+3/+2) at 0.56 eV; (+2/−1) at 0.71 eV. Not all of that study's levels are settled.", "At a charge of −1, it has 3 Ta at 1.93 to 2.20 Å, where O had 3 Ta at 1.97 to 2.34 Å. At a charge of +2, with one unpaired electron and 82% of the atoms' spin on one N and one O, it has 1 O at 1.34 Å and 2 Ta at 2.07 to 2.15 Å, where O had 3 Ta at 1.97 to 2.34 Å (of which 1 Ta is now 2.65 Å away), and lies 0.4 Å off the site, and one O atom has moved 1.2 Å towards the defect's site. At a charge of +3, it has 1 O at 1.26 Å and 1 Ta at 2.10 Å, where O had 3 Ta at 1.97 to 2.34 Å (of which 2 Ta are now 2.20 to 2.90 Å away), and lies 0.5 Å off the site, and one O atom has moved 1.3 Å towards the defect's site.", "At a charge of +3, HSE06 leaves a force of 1.6 eV/Å, net of any in the perfect cell, on an atom, so that state might gain up to some tenths of an eV by relaxing.", "The remaining notes are on the crystal's structure and ground state.", "The crystal lies 42 meV per atom above another structure of this formula, a measured one (COD 1525454) in space group P2_1/c."]}, "run_times": {"this_property": ["Our DFT code, r²SCAN single point (12 atoms, 72 k-points): 8 s on 4 vCPUs (AMD EPYC).", "Our DFT code, HSE06 single point with band energies (12 atoms, 72 k-points, bands at 7 k-points): 78 s on 16 vCPUs (AMD EPYC).", "Our DFT code, r²SCAN single point with band energies (12 atoms, 135 k-points, bands at 4 k-points): 10 s on 4 vCPUs (AMD EPYC).", "Our DFT code, r²SCAN DFPT Γ-point phonons, permittivity and Born charges with their ground state (12 atoms, 96 k-points, further k-points of its own for the field's response): 35 s on 16 vCPUs (AMD EPYC).", "pydefect, finite-size charge corrections, 27 runs: 2 to 4 s each on 4 vCPUs, summing to 77 s.", "Its runs, timed or not, include those on the perfect crystal, and the semilocal search for the defect's structures."]}}